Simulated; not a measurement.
{"series": "The Ca adatom on CaSi (CrB type)", "what_changes": "the face", "about": "These values are gathered from the members' own records, and the series may have further members that aren't given here. A pair of members is compared in the methods that have both. The methods disagree on it if two put it in opposite orders, each by more than any stated margin, and it's otherwise too close to tell if one is within that margin. Signs are counted likewise. A percentage is null where the mean size is within the margin. Agreement between methods doesn't show that they're right.", "quantities": [{"quantity": "its migration barrier in the easiest direction, in eV", "methods_and_checks": ["Plane-wave DFT, on the structures of each member's meta-GGA, which began from a learned potential's search. PBEsol and RPBE are single points. A migration barrier is the highest saddle of the lowest route found on which the defect advances without end, over the lowest form that has the same atoms, which needn't lie on that route. The faces are bare and relaxed, and are ideal cuts unless a note says otherwise. A plane's energy here is the mean of an ideal cut's two sides, so a single face of another plane can be lower. This method missed its lab check. The main method differed from 11 measured barriers of a metal's own adatom, on faces of Al, Cu, Ir, Rh and W, by 22% on average (9 too high), and gave no value for 1 more. Our limit for passing is 20%. Vacancies, formation energies and compounds' faces are unchecked."], "members": [{"member": "(001)", "note": "Its cell has 60 sites. In r²SCAN the Si vacancy on (001) forms for under 0.15 eV, so in equilibrium this face wouldn't stay as it was cut.", "r²SCAN": 0.75, "PBEsol": 0.67, "RPBE": 0.76}, {"member": "(010)", "note": "Its cell has 64 sites. The search found other magnetic states, lower by up to 0.10 eV in r²SCAN. Their energies are used, but their structures weren't relaxed again. r²SCAN tends to overstate metals' magnetism.", "r²SCAN": 0.44, "PBEsol": 0.36, "RPBE": 0.39}, {"member": "(110)"}]}, {"quantity": "its activation energy in the easiest direction, with its effective formation from the bulk at the exact composition, in eV", "methods_and_checks": ["Plane-wave DFT, on the structures of each member's meta-GGA, which began from a learned potential's search. PBEsol and RPBE are single points. A migration barrier is the highest saddle of the lowest route found on which the defect advances without end, over the lowest form that has the same atoms, which needn't lie on that route. The faces are bare and relaxed, and are ideal cuts unless a note says otherwise. A plane's energy here is the mean of an ideal cut's two sides, so a single face of another plane can be lower. This method missed its lab check. The main method differed from 11 measured barriers of a metal's own adatom, on faces of Al, Cu, Ir, Rh and W, by 22% on average (9 too high), and gave no value for 1 more. Our limit for passing is 20%. Vacancies, formation energies and compounds' faces are unchecked."], "members": [{"member": "(001)", "note": "Its cell has 60 sites. In r²SCAN the Si vacancy on (001) forms for under 0.15 eV, so in equilibrium this face wouldn't stay as it was cut. Among the single defects, which set the chemical potentials: The search found other magnetic states, lower by up to 0.09 eV in r²SCAN. Their energies are used, but their structures weren't relaxed again. r²SCAN tends to overstate metals' magnetism.", "r²SCAN": 1.22, "PBEsol": 1.14, "RPBE": 1.24}, {"member": "(010)", "note": "Its cell has 64 sites. The search found other magnetic states, lower by up to 0.10 eV in r²SCAN. Their energies are used, but their structures weren't relaxed again. r²SCAN tends to overstate metals' magnetism. Among the single defects, which set the chemical potentials: The search found other magnetic states, lower by up to 0.09 eV in r²SCAN. Their energies are used, but their structures weren't relaxed again. r²SCAN tends to overstate metals' magnetism.", "r²SCAN": 2.01, "PBEsol": 2.06, "RPBE": 1.83}, {"member": "(110)"}]}]}